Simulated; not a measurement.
{"step": "Hf(NH2)Cl3* → Hf(NH2)Cl2* + Cl*", "face": "HfN(100)", "about": "Part of a network of reactions for the thermal atomic layer deposition of HfN on itself. The slab was cut from the crystal at rev-vdW-DF2's lattice (a = 4.529 Å), and is 6.9 Å thick, with its lowest 50% of atoms held and Hf and N outermost. In rev-vdW-DF2 it had the lowest surface energy of 6 endings with the film's own formula, of 6 low-index faces that aren't polar, each in its smallest cell. In rev-vdW-DF2's tests of this slab with Cl, CO and an adatom, a finer k-mesh than the energies' moved an energy of adsorption by up to 0.02 eV (1.1%), a wider cell (where the site was the same) by 0.01 eV (0.6%), and more held layers by 0.07 eV (3.0%), where the percentages are of those energies' mean size. Its low work function can bring the program's warning of density in the vacuum, but 7.5 Å more vacuum moved the energies of NH₃, NH₂ and Br by at most 0.001 eV (0.1% of their binding). Vibrations are taken on a rigid slab, so by the reduced mass the stretch of a bond to one of its N, other than H's, can be a quarter or more too low.", "method": "Plane-wave PAW DFT in our DFT code. rev-vdW-DF2 made the structures and vibrations, from starts that learned potentials proposed, and r²SCAN+rVV10, optB88-vdW and RPBE are single points on those structures. optB88-vdW is close kin to rev-vdW-DF2, so their agreement shows little, and RPBE has no dispersion, so it binds large fragments too weakly. A star marks what is adsorbed. Each fragment is alone in its cell on a clean face, where a film that grows is crowded and rough. Energies are electronic, with no zero-point energy unless they say so. The slab is Hf40N40, with its lowest 40 atoms held, in a cell of 1.03 nm² by 25 Å, with a dipole correction. Its k-mesh is 2×2 shifted for structures and 3×3 for energies, which are extrapolated from a Gaussian smearing of 0.2 eV. Each energy had a search for lower electronic states. rev-vdW-DF2's also tested for a magnet, and the other methods have spin only where it found one. Wavenumbers are with the slab held still, so by the reduced mass the stretch of a bond to one of its atoms is too low, by up to about half where that atom is much the lighter. Reactants and products are each at their lowest found, and apart, from runs that aren't among those timed here. Atoms count as bonded within 1.22 times the sum of their covalent radii plus 0.1 Å, and hollows of different stacking aren't told apart.", "search": "The learned potential PET-MAD began 18 scans and 40 guesses with the bonds half made, and refined the lowest, which it also tried at 24 other places. Another learned potential climbed from 32 copies of the lowest tops. DFT tried 2 of the lowest paths, and a lower one may exist. Moves between sites and conformers are taken to be faster than the step. One calculator jumped between all these structures, which is the likely cause of any warning on its trajectory's energy.", "known_errors": ["Against 15 barriers of small molecules on Ru, Rh, Ir and NiAl, derived from measurements (three are those of functionals that match molecular beams, one of them RPBE), the mean absolute error was 0.41 eV (46% of the mean size) in rev-vdW-DF2, 0.50 (55%) in r²SCAN+rVV10, 0.35 (39%) in optB88-vdW and 0.16 (18%) in RPBE. On average rev-vdW-DF2 put the 7 from the gas 0.56 eV (77%) too low, the 5 splittings on the surface 0.29 eV (31%) too low and the 3 recombinations 0.28 eV (22%) too high. In rev-vdW-DF2, 29 differences between them of over 0.2 eV (0.87 on average) were 58% off, and 86% had the right sign. So rev-vdW-DF2 missed our pass mark (0.2 eV and 25%, with differences under 50% off and 85% right in sign). RPBE met it. Trends between faces are barely tested. No measured case had a halogen, a precursor or a large ligand, or was on Mo or a silicide.", "In all 26 whole reactions that were checked against tabulated enthalpies (of metal halides, carbonyls and RuO₄), all four methods put the way from the gaseous precursor to the film too far uphill, by a mean 1.6 to 1.9 eV a molecule (47% to 57% of the mean size). Their spread doesn't show this error, and how it's shared among the steps is unknown.", "A random 162 steps were searched again on PET-MAD alone, about three times as hard and from another seed. In rev-vdW-DF2 its top was over 0.1 eV lower (about 14% of a typical barrier) in 24, and that much higher in 11. Only 10 of the lower ones were converged saddles that lead to the products, and those were at most 0.5 eV lower.", "As a test of the program alone, VASP made r²SCAN+rVV10 single points on the same structures for 1099 steps of smaller fragments without spin. Its barriers differed from our DFT code's by a mean 0.004 eV (0.6% of their mean size), and by at most 0.03."], "outcome": "The top is a saddle that was converged on DFT's forces, with a negative curvature along its mode. DFT relaxations from its two sides gave the structures before and after it. Those could stop at 0.05 eV/Å, so either may be a shelf and no true minimum.", "top_above_the_reactants_eV": {"rev-vdW-DF2": 1.18, "r²SCAN+rVV10": 1.14, "optB88-vdW": 1.14, "RPBE": 1.12, "range": "0.06 eV, 5% of their mean size (0.04 eV without RPBE)"}, "reaction_energy_eV": {"rev-vdW-DF2": 0.86, "r²SCAN+rVV10": 0.71, "optB88-vdW": 0.79, "RPBE": 0.58, "range": "0.28 eV, 38% of their mean size (0.15 eV without RPBE)", "signs": "agree"}, "rates": {"about": "By transition-state theory, at kT/h over the highest in free energy of the top and the two sides, with no tunnelling, diffusion or count of equivalent paths. Where two fragments meet, a constant is per site, and is to be multiplied by both coverages. The adsorbate's atoms vibrate harmonically on a rigid slab, with imaginary modes and those under 50 cm⁻¹ raised to that, which understates the entropy of what is loosely bound.", "°C": [200, 300, 400], "forward": {"rev-vdW-DF2_zero_point_change_to_the_top_eV": -0.03, "rev-vdW-DF2_prefactor_over_the_top_at_300_°C_per_s": "1.1e+13", "log10_rate_constant_per_s": {"rev-vdW-DF2": [0.7, 2.9, 4.4], "r²SCAN+rVV10": [1.1, 3.2, 4.7], "optB88-vdW": [1.1, 3.2, 4.7], "RPBE": [1.4, 3.4, 4.9], "range": [0.7, 0.5, 0.5], "range_without_RPBE": [0.4, 0.3, 0.3]}}, "backward": {"rev-vdW-DF2_zero_point_change_to_the_top_eV": 0.0, "rev-vdW-DF2_prefactor_over_the_top_at_300_°C_per_s": "1.5e+12", "log10_rate_constant_per_s": {"rev-vdW-DF2": [8.7, 9.3, 9.8], "r²SCAN+rVV10": [7.6, 8.4, 8.9], "optB88-vdW": [8.4, 9.1, 9.5], "RPBE": [6.5, 7.5, 8.2], "range": [2.2, 1.8, 1.6], "range_without_RPBE": [1.1, 0.9, 0.9]}}}, "in_rev-vdW-DF2": {"apart": {"Hf(NH2)Cl3*": "Hf to 4 Hf and 1 N; Cl to 1 Hf (×3); N to 1 Hf", "Hf(NH2)Cl2*": "Hf to 4 Hf and 1 N; Cl to 1 Hf (×2); N to 1 Hf", "Cl*": "Cl to 1 Hf"}, "along_the_path": {"before": {"eV_against_the_top_on_the_structures_mesh": -1.15, "parting_Hf1–Cl2_Å": 2.5, "bonded": "Hf to 4 Hf and 1 N; Cl to 1 Hf (×3); N to 1 Hf"}, "top": {"eV_against_the_top_on_the_structures_mesh": 0.0, "parting_Hf1–Cl2_Å": 3.65, "bonded": "Hf to 4 Hf and 1 N; Cl to 2 Hf; Cl to 1 Hf (×2); N to 1 Hf"}, "after": {"eV_against_the_top_on_the_structures_mesh": -0.28, "parting_Hf1–Cl2_Å": 5.07, "bonded": "Hf to 4 Hf and 1 N; Cl to 1 Hf (×3); N to 1 Hf"}}, "at_the_top": {"bonds_to_the_slab_Å": {"Hf1–N(s)": [2.08], "Hf1–Hf(s)": [3.1, 3.1, 3.13, 3.16], "Cl2–Hf(s)": [2.76, 2.83], "Cl3–Hf(s)": [2.67], "Cl4–Hf(s)": [2.62], "N5–Hf(s)": [2.31]}, "own_bonds_Å": {"Hf1–Cl3": 2.5, "Hf1–Cl4": 2.52, "Hf1–N5": 2.17, "N5–H6": 1.03, "N5–H7": 1.03}, "bader_charge_e": -1.09, "bader_charges_e": {"Hf1": 1.73, "Cl2": -0.75, "Cl3": -0.73, "Cl4": -0.71, "N5": -1.35, "H6": 0.37, "H7": 0.35}, "work_function_eV": {"clean": 2.87, "with_it": 3.42}, "d_band_centre_of_the_bonded_atoms_when_clean_eV": 1.44, "moment_of_the_cell_μB": 0.34, "largest_move_of_a_slab_atom_Å": 0.18, "wavenumbers_cm-1": "91i 47 71 82 88 121 154 155 165 177 195 243 275 319 484 524 659 682 1471 3324 3404", "structure_Å": "Hf1 0.00 0.00 2.08; Cl2 -2.62 -2.53 2.32; Cl3 2.12 -1.20 2.64; Cl4 1.07 2.22 2.59; N5 -1.97 0.87 2.30; H6 -2.70 0.22 2.62; H7 -2.08 1.75 2.82; Hf(s) -2.04 1.06 0.00; Hf(s) -1.05 -2.06 0.01; Hf(s) 2.09 -1.02 -0.03; Hf(s) 1.07 2.09 -0.03; N(s) 0.03 0.03 0.00; Hf(s) -3.99 -3.00 -0.03"}}, "run_times": ["a search for a fragment's poses with the learned potential PET-MAD (87 atoms): 464 s on 16 vCPUs (Intel Xeon).", "a search for a step's saddles with the learned potential PET-MAD (87 atoms): 708 s on 16 vCPUs (AMD EPYC).", "rev-vdW-DF2 search for a saddle and its ends in our DFT code, with the learned potential PET-MAD choosing the steps (87 atoms): 1,722 s on 16 vCPUs (AMD EPYC).", "rev-vdW-DF2 relaxation of a slab in our DFT code (80 atoms): 41 s on 16 vCPUs (AMD EPYC).", "rev-vdW-DF2 single point on a slab in our DFT code, with a search for lower electronic states, 3 runs (80 to 87 atoms): 50 to 962 s each on 16 vCPUs (AMD EPYC, Intel Xeon).", "r²SCAN+rVV10 single point on a slab in our DFT code, with a search for lower electronic states, 2 runs (80 to 87 atoms): 185 to 1,005 s each on 16 vCPUs (AMD EPYC).", "optB88-vdW single point on a slab in our DFT code, with a search for lower electronic states, 2 runs (80 to 87 atoms): 68 to 1,083 s each on 16 vCPUs (AMD EPYC).", "RPBE single point on a slab in our DFT code, with a search for lower electronic states, 2 runs (80 to 87 atoms): 60 to 1,940 s each on 16 vCPUs (AMD EPYC, Intel Xeon).", "searches for saddles and their ends with a learned potential, and not DFT (87 atoms): 23 s on one shared H100.", "rev-vdW-DF2 force constants of an adsorbate by finite differences in our DFT code, 2 runs (87 atoms): 1,781 to 4,160 s each on 16 vCPUs (Intel Xeon)."]}